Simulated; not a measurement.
{"step": "Si2Cl6* → 2 SiCl3*", "covered_by": "PF3*, 4 in the cell, or 3.2 a nm²", "face": "tetragonal MoSi₂(112)", "about": "Part of a network of reactions for the thermal atomic layer deposition of MoSi2 on itself. The slab was cut from the crystal at rev-vdW-DF2's lattice (a = 3.215, c = 7.867 Å), and is 8.3 Å thick, with its lowest 57% of atoms held and Si outermost. In rev-vdW-DF2 it had the lowest surface energy of 19 endings of 9 low-index faces that aren't polar, each in its smallest cell, at chemical potentials midway between those of the film's equilibria with its two neighbouring solids. In rev-vdW-DF2's tests of this slab with Cl, CO and an adatom, a finer k-mesh than the energies' moved an energy of adsorption by up to 0.02 eV (1.8%), a wider cell (where the site was the same) by 0.03 eV (2.3%), and more held layers by 0.09 eV (7.4%), where the percentages are of those energies' mean size. Its outer atoms shift off their symmetric places, in patterns that lie within 0.02 eV a cell of one another. The film is taken to be this form of the crystal, though it may grow in another, or be amorphous.", "method": "Plane-wave PAW DFT in our DFT code. rev-vdW-DF2 made the structures and vibrations, from starts that learned potentials proposed, and r²SCAN+rVV10, optB88-vdW and RPBE are single points on those structures. optB88-vdW is close kin to rev-vdW-DF2, so their agreement shows little. RPBE has no dispersion, so it binds large fragments too weakly, to the slab and to each other. A star marks what is adsorbed. Energies are electronic, with no zero-point energy unless they say so. PET-MAD ran with D3 dispersion. The slab is Mo24Si60, with its lowest 48 atoms held, in a cell of 1.24 nm² by 27.5 Å, with a dipole correction. Its k-mesh is 2×2 shifted for structures and 3×3 for energies, which are extrapolated from a Gaussian smearing of 0.2 eV. Each energy had a search for lower electronic states. rev-vdW-DF2's also tested for a magnet, and the other methods have spin only where it found one. In a bond or a structure the slab's atoms are marked (s) and the layer's (l), and z is from the slab's highest atom under the layer alone. Atoms count as bonded within 1.22 times the sum of their covalent radii plus 0.1 Å, and hollows of different stacking aren't told apart. Wavenumbers are with the slab held still, so by the reduced mass the stretch of a bond to one of its atoms is too low, by up to about half where that atom is much the lighter. The layer is held still too, so the stretch of a heavy atom's bond to one of its light atoms can be several times too low. The layer's copies are spectators, and whatever the equation names is added to them. Every structure has that same count, which stay whole on the slab but are arranged anew, and its energy is taken against the layer alone, as its own search arranged it, which needn't be the lowest way. What is added can squeeze the spectators into the rest of a small cell, which can cost more than on a wide face at this coverage. Only a metal atom that is added, bare or in a complex, may bond to spectators, and not if one of its ligands is their like. Any other bond to one counts as another species, and so as another step. Whether such a layer would form, or last at a process's temperature, isn't tested here. Each reactant and product is at its lowest found, in a cell of its own with the whole layer. But Si2Cl6* was sought by landing the free molecule, so a lower form may lie behind a barrier. A path may pass through such a form, and the values still count from the given one.", "the_layer_alone_in_rev-vdW-DF2": {"copies_by_their_bonds": {"P to 1 Si": 3, "P to 1 Mo and 1 Si": 1}}, "search": "The learned potential PET-MAD began 36 scans and 80 guesses with the bonds half made, tried tops in 192 further arrangements of the spectators, and refined the lowest. DFT tried 2 of its lowest paths, and a lower one may exist. Moves between sites, of the spectators too, are taken to be faster than the step.", "known_errors": ["Against 15 barriers of small molecules on Ru, Rh, Ir and NiAl, derived from measurements (three are those of functionals that match molecular beams, one of them RPBE), the mean absolute error was 0.41 eV (46% of the mean size) in rev-vdW-DF2, 0.50 (55%) in r²SCAN+rVV10, 0.35 (39%) in optB88-vdW and 0.16 (18%) in RPBE. On average rev-vdW-DF2 put the 7 from the gas 0.56 eV (77%) too low, the 5 splittings on the surface 0.29 eV (31%) too low and the 3 recombinations 0.28 eV (22%) too high. In rev-vdW-DF2, 29 differences between them of over 0.2 eV (0.87 on average) were 58% off, and 86% had the right sign. So rev-vdW-DF2 missed our pass mark (0.2 eV and 25%, with differences under 50% off and 85% right in sign). RPBE met it. Trends between faces are barely tested. No measured case had a halogen, a precursor or a large ligand, or was on Mo or a silicide.", "That check is of clean faces. Among spectators only two values were checked, water's binding among O on Ru and CO's barrier to burning among O on Rh (with 0.44 of a layer, against the measured 0.5), and the mean absolute error was 0.18 eV (20% of the mean size) in rev-vdW-DF2, 0.33 (37%) in r²SCAN+rVV10, 0.18 (21%) in optB88-vdW and 0.27 (30%) in RPBE. These are too few for a pass.", "A lower arrangement may exist. A fragment that is no step's reactant has seldom had such a start.", "Of 161 random states and tops on covered faces, a search twice as long from another seed found one lower by over 0.1 eV for 29 (18%), by 1.12 eV at most, and only a higher one for 25. It found one for 1 of the 2 that had none.", "In 14 random cases with no spin in the narrower cells, VASP's r²SCAN+rVV10 gave the saddles' heights over their two ends within 0.008 eV of this program's on average (1.0% of their mean size), and 0.04 eV at worst."], "outcome": "On the lowest proposed path DFT couldn't converge this step's saddle, so the barrier is only an estimate, which may be too high or too low. The top is no stationary point: DFT relaxed it with its reacting coordinates held where PET-MAD's path was highest, and with springs on any other bond within the adsorbate that was about to part. Its distances from the slab were held too, as a first relaxation slid away from that point or was otherwise unsound. ", "in_rev-vdW-DF2": {"apart": {"Si2Cl6*": "it lies clear of the slab"}, "at_the_top": {"bonds_to_the_slab_Å": {"Si2–Si(s)": [2.53]}, "own_bonds_Å": {"Cl1–Si2": 2.23, "Si2–Cl3": 2.16, "Si2–Cl4": 2.19, "Si2–Si5": 2.58, "Si5–Cl6": 2.14, "Si5–Cl7": 2.06, "Si5–Cl8": 2.06}, "bader_charge_e": -0.63, "bader_charges_e": {"Cl1": -0.7, "Si2": 1.68, "Cl3": -0.7, "Cl4": -0.69, "Si5": 1.92, "Cl6": -0.73, "Cl7": -0.7, "Cl8": -0.71}, "work_function_eV": {"the_layer_alone": 4.5, "with_it": 5.32}, "to_the_nearest_spectators_Å": ["Cl7–F(l) 3.09", "Cl1–P(l) 3.12", "Cl6–F(l) 3.38"], "structure_Å": "Cl1 0.00 0.00 1.95; Si2 0.79 -2.04 2.43; Cl3 2.94 -1.93 2.30; Cl4 0.67 -1.47 4.54; Si5 -0.19 -4.17 3.49; Cl6 -0.57 -5.86 2.23; Cl7 -2.04 -3.86 4.35; Cl8 1.06 -4.95 4.93; Si(s) 0.55 -2.50 -0.05; F(l) -4.66 -3.18 2.85; P(l) -3.08 0.26 2.38; F(l) -3.94 -6.09 2.06"}}, "notes": ["The clean face's top is no saddle.", "In RPBE the reactant lies above the free molecule at this structure, so barriers and rates from that state mean little there."], "doubts": ["Some of these results are doubtful; see the notes after them."], "notes_on_the_results": {"doubts": ["In rev-vdW-DF2 2 of 5 starts of Si2Cl6* didn't stay as they were. The lowest of those bonded to a spectator, or changed or pushed off one, 0.08 eV below the given state, which may be short-lived."]}, "run_times": ["a search for a fragment's layers with the learned potential PET-MAD (112 atoms): 2,084 s on 16 vCPUs (AMD EPYC).", "anneals by molecular dynamics, and relaxations with a learned potential, and not DFT (100 atoms): 117 s on one shared H100.", "relaxations with a learned potential, and not DFT (100 atoms): 1 s on one shared H100.", "rev-vdW-DF2 relaxation of a slab in our DFT code, 5 runs (100 atoms): 205 to 388 s each on 16 vCPUs (AMD EPYC, Intel Xeon).", "rev-vdW-DF2 single point on a slab in our DFT code, with a search for lower electronic states, 4 runs (100 to 108 atoms): 37 to 750 s each on 16 vCPUs (AMD EPYC, Intel Xeon).", "a search for a fragment's poses with the learned potential PET-MAD (92 atoms): 610 s on 16 vCPUs (AMD EPYC).", "a search for a step's saddles with the learned potential PET-MAD, 2 runs (92 to 108 atoms): 4,203 to 6,254 s each on 16 vCPUs (AMD EPYC).", "a search for a fragment's poses among spectators with the learned potential PET-MAD (108 atoms): 738 s on 16 vCPUs (AMD EPYC).", "rev-vdW-DF2 search for a saddle and its ends in our DFT code, with the learned potential PET-MAD choosing the steps (108 atoms): 6,008 s on 16 vCPUs (AMD EPYC).", "r²SCAN+rVV10 single point on a slab in our DFT code, with a search for lower electronic states, 2 runs (100 to 108 atoms): 185 to 645 s each on 16 vCPUs (Intel Xeon).", "optB88-vdW single point on a slab in our DFT code, with a search for lower electronic states, 2 runs (100 to 108 atoms): 61 to 69 s each on 16 vCPUs (Intel Xeon).", "RPBE single point on a slab in our DFT code, with a search for lower electronic states, 2 runs (100 to 108 atoms): 40 to 50 s each on 16 vCPUs (AMD EPYC).", "rev-vdW-DF2 relaxation of a held top in our DFT code, with the learned potential PET-MAD choosing the steps (108 atoms): 320 s on 16 vCPUs (Intel Xeon).", "rev-vdW-DF2 force constants of an adsorbate by finite differences in our DFT code, 2 runs (108 atoms): 511 to 1,050 s each on 16 vCPUs (Intel Xeon)."]}